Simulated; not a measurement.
{"material": "ZrGe₂ on GaN(0001)", "family": "contacts to nitride semiconductors", "design": {"semiconductor": "GaN", "face": "(0001)", "contact": "ZrGe2"}, "name": "ZrGe₂ on GaN(0001)", "semiconductor": "GaN", "semiconductor_face": "(0001)", "contact": "ZrGe2", "contact_structure": "C49", "contact_space_group": "Cmcm", "spin": "none, so any magnetic order is left out", "terminating_element": null, "segregated_element": null, "method": "Periodic cells of alternating semiconductor and contact, each with two interfaces and its own orientation of the contact, which takes the strain. The learned potential PET-MAD chose each cell's endings and arrangement. Our DFT code then relaxed all but the semiconductor's middle in r²SCAN (PAW, 480 eV). A barrier joins r²SCAN's Fermi level to the bulk's HSE06 band edges through the electrostatic potential in that middle, with spin–orbit coupling in the valence edge. It is the named face's, and the interface energy is the mean of that face's and the opposite one's. The interface energy is against the bulk semiconductor and the strained contact, whose strain energy is the learned potential's, at the chemical potentials given, which are in the middle of any range that is left free, and against the pure element for any added atoms. That with no reservoir has each cell at the potentials that favour it least, of those that the two crystals allow. A relaxation has settled once its forces are under 0.12 eV/Å and the next step promises under 0.03 eV, or once they are under 0.35 eV/Å and two steps have gained under 0.03 eV.", "check_against_measurements": {"summary": "This method failed its comparison with measurements on such contacts. Against published electron barriers of 13 contacts on GaN and AlN, it was 1.16 eV off (root mean square), though studies of n-type and p-type layers differ by more than that among themselves. Within one study, the difference between two contacts was 1.00 eV off, which is worse than the 0.42 eV of predicting none. AlGaN₂, BN, most compounds and interface energies are unchecked. That comparison came before the search was made to favour stoichiometric faces, and a rerun of most of its cases was still worse than predicting none. The calculated gaps of GaN and AlN are 3.15 and 5.61 eV, against a measured 3.43 (Liu et al., MRS Proceedings) and 6.02 (Physical Review B 82, 075208, 2010). So these values are this method's, and aren't known to be a real contact's.", "properties": {}}, "notes": ["with one cell, the barrier is that of the arrangement found, and another search could give a different one", "on this polar face the barrier is rough, as the potential's slope in the semiconductor's middle is followed in a straight line to the face", "every interface is clean and at 0 K; the search lets the outer 3 to 4 Å of each crystal mix, which for a reactive metal can take up most or all of the contact, as that may be only 11 Å thick", "the search is short and can miss the lowest arrangement, and the barriers have no image lowering or band bending", "the k-mesh is shifted to leave out the zone's centre, so states at a band's very edge aren't sampled; a negative barrier means that the Fermi level lies in the band, and its size is rough", "VASP supplied the band edges' small steps from the k-mesh to the true extrema, and the spin–orbit shift", "in choosing the cells, any more or less N than a stoichiometric face has was priced at whichever end of the semiconductor's range of chemical potentials favours it least", "the search could add or remove outer atoms, so the element that meets the contact needn't be the one that usually ends this face"], "caution": "Some of these results are doubtful; see the notes after them.", "electron_barrier_eV": 0.78, "hole_barrier_eV": 2.37, "hse06_band_gap_eV": 3.15, "interface_energy_J_per_m2": 0.9, "interface_energy_with_no_reservoir_J_per_m2": 2.06, "values_are": "means over the cells", "cells_without_a_result": 0, "barrier_standard_error_eV": 0.27, "barrier_standard_error_is": "from the 0.27 eV by which such a contact's cells usually scatter", "chemical_potentials_against_the_elements_eV": {"Ga": -0.65, "N": -0.65, "Zr": -0.94, "Ge": -0.47}, "cells": [{"contact_face": "(010)", "contact_strains_percent": [3.1, -0.9], "area_angstrom2": 44.0, "formula": "Ga40Ge30N44Zr19", "electron_barrier_eV": 0.78, "hole_barrier_eV": 2.37, "interface_energy_J_per_m2": 0.9, "rough_electron_barrier_at_the_opposite_face_eV": 1.27, "k_mesh": [6, 4, 1], "largest_force_eV_per_angstrom": 0.071, "relaxation_settled": true, "thickest_mixed_layer_angstrom": 0.0, "contact_atoms": 49, "contact_atoms_over_3.6_angstrom_from_the_semiconductors": 36, "structure_from_the_learned_potential": {"lattice_angstrom": [[0.0, 5.523, 0.0], [-7.971, -2.761, 0.0], [1.54, 0.157, 42.885]], "species": ["Zr", "Zr", "Zr", "Ge", "Ge", "Ge", "Ge", "Ge", "Zr", "Zr", "Zr", "Ge", "N", "N", "N", "N", "N", "Ga", "Ga", "Ga", "Ga", "Ga", "N", "N", "N", "N", "N", "Ga", "Ga", "Ga", "Ga", "Ga", "N", "N", "N", "N", "N", "Ga", "Ga", "Ga", "Ga", "Ga", "N", "N", "N", "N", "N", "Ga", "Ga", "Ga", "Ga", "Ga", "N", "N", "N", "N", "N", "Ga", "Ga", "Ga", "Ga", "Ga", "N", "N", "N", "N", "N", "Ga", "Ga", "Ga", "Ga", "Ga", "N", "N", "N", "N", "N", "Ga", "Ga", "Ga", "Ga", "Ga", "Ga", "N", "Ga", "N", "N", "N", "Ga", "N", "Ga", "Ga", "Zr", "N", "N", "N", "Zr", "N", "Zr", "Zr", "Ge", "Ge", "Ge", "Ge", "Ge", "Ge", "Zr", "Zr", "Zr", "Ge", "Ge", "Ge", "Ge", "Ge", "Ge", "Zr", "Zr", "Zr", "Ge", "Ge", "Ge", "Ge", "Ge", "Ge", "Zr", "Zr", "Zr", "Ge", "Ge", "Ge", "Ge", "Ge", "Ge"], "cartesian_positions_angstrom": [[-1.324, 1.442, -16.031], [-6.645, 1.314, -16.029], [-3.984, 4.136, -16.026], [-3.985, 1.371, -15.349], [-1.245, 4.217, -15.088], [-6.72, -1.456, -15.093], [-2.623, 2.709, -13.584], [-5.345, 0.032, -13.576], [-2.707, -0.038, -12.926], [-5.265, 2.766, -12.928], [-7.969, 0.066, -12.591], [0.001, 0.063, -12.425], [-3.147, -0.02, -10.825], [-4.815, 2.75, -10.827], [-1.455, 2.761, -10.721], [-6.508, -0.0, -10.719], [-7.967, -2.752, -10.463], [-3.129, 1.871, -10.2], [-4.835, -0.888, -10.191], [-6.365, 1.8, -10.008], [-1.596, 4.559, -10.005], [-7.967, -0.933, -9.847], [-3.18, 1.851, -8.205], [-4.786, -0.91, -8.2], [-6.355, 1.833, -8.072], [-1.61, 4.595, -8.07], [0.003, 1.84, -7.957], [-4.758, 2.78, -7.505], [-3.207, 0.02, -7.504], [-7.968, 2.732, -7.421], [-6.342, -0.002, -7.43], [-1.624, 2.758, -7.43], [-6.362, -0.001, -5.492], [-3.195, 0.009, -5.541], [-4.773, 2.77, -5.541], [0.002, -0.012, -5.484], [-1.607, 2.76, -5.493], [0.002, 1.841, -4.867], [-4.771, -0.922, -4.865], [-6.363, 1.844, -4.866], [-1.604, 4.605, -4.866], [-3.196, 1.839, -4.865], [0.0, 1.841, -2.917], [-4.783, -0.92, -2.917], [-6.377, 1.841, -2.917], [-1.594, 4.602, -2.917], [-3.188, 1.841, -2.917], [-6.377, 0.0, -2.277], [-3.188, 0.0, -2.277], [-4.783, 2.761, -2.277], [0.0, 0.0, -2.277], [-1.594, 2.761, -2.277], [-6.377, 0.0, -0.32], [-3.188, 0.0, -0.32], [-4.783, 2.761, -0.32], [0.0, 0.0, -0.32], [-1.594, 2.761, -0.32], [0.0, 1.841, 0.32], [-4.783, -0.92, 0.32], [-6.377, 1.841, 0.32], [-1.594, 4.602, 0.32], [-3.188, 1.841, 0.32], [0.0, 1.841, 2.277], [-4.783, -0.92, 2.277], [-6.377, 1.841, 2.277], [-1.594, 4.602, 2.277], [-3.188, 1.841, 2.277], [-6.377, 0.0, 2.917], [-3.188, 0.0, 2.917], [-4.783, 2.761, 2.917], [0.0, 0.0, 2.917], [-1.594, 2.761, 2.917], [-6.372, -0.01, 4.891], [-3.196, -0.011, 4.897], [-4.783, 2.758, 4.886], [-0.008, 0.009, 4.87], [-1.589, 2.771, 4.868], [-0.01, 1.846, 5.504], [-4.787, -0.938, 5.54], [-6.392, 1.844, 5.472], [-1.585, 4.603, 5.508], [-3.173, 1.846, 5.473], [-4.787, 2.515, 8.13], [-1.569, 4.614, 7.473], [-1.59, 2.798, 8.163], [-4.794, -0.957, 7.563], [-3.134, 1.84, 7.423], [-6.432, 1.838, 7.418], [-3.14, 0.032, 8.024], [-0.028, 1.864, 7.459], [-7.965, 2.811, 8.148], [-6.442, 0.038, 8.048], [-4.738, 4.2, 10.076], [-3.348, 0.094, 9.994], [-6.251, 0.091, 10.008], [-0.12, 5.895, 10.045], [0.191, 2.051, 11.181], [-1.425, 3.097, 10.101], [-1.636, 5.009, 11.055], [-5.023, 1.274, 11.431], [-2.524, 2.279, 11.522], [-5.238, 4.048, 12.738], [-7.547, 1.746, 12.809], [-3.687, 0.262, 13.761], [-1.24, 2.837, 13.722], [-6.439, 2.911, 14.738], [-6.416, 0.136, 14.885], [-3.752, 2.946, 14.95], [-1.182, 5.634, 14.898], [-5.082, 1.517, 17.114], [-2.44, 4.289, 17.084], [-7.772, -1.222, 17.104], [-7.781, 1.502, 17.085], [-5.076, 4.338, 17.102], [-2.437, 1.529, 17.083], [-6.433, 2.91, 19.259], [-3.762, 0.146, 19.306], [-1.124, 2.915, 19.302], [-6.43, 0.149, 20.031], [-3.777, 2.909, 20.032], [-1.111, 5.673, 20.036], [-5.103, 1.532, 21.763], [-2.446, 4.293, 21.77], [-7.761, -1.226, 21.764], [-5.107, 4.29, 22.499], [-2.447, 1.532, 22.511], [-7.759, 1.538, 22.499], [-3.777, 0.142, 24.684], [-1.108, 2.917, 24.684], [-6.429, 2.912, 24.701], [-6.427, 0.154, 24.687], [-3.776, 2.921, 24.698], [-1.109, 5.671, 24.696]]}, "structure_relaxed_in_r2scan": {"lattice_angstrom": [[0.0, 5.523, 0.0], [-7.971, -2.761, 0.0], [1.573, 0.141, 42.888]], "species": ["Zr", "Zr", "Zr", "Ge", "Ge", "Ge", "Ge", "Ge", "Zr", "Zr", "Zr", "Ge", "N", "N", "N", "N", "N", "Ga", "Ga", "Ga", "Ga", "Ga", "N", "N", "N", "N", "N", "Ga", "Ga", "Ga", "Ga", "Ga", "N", "N", "N", "N", "N", "Ga", "Ga", "Ga", "Ga", "Ga", "N", "N", "N", "N", "N", "Ga", "Ga", "Ga", "Ga", "Ga", "N", "N", "N", "N", "N", "Ga", "Ga", "Ga", "Ga", "Ga", "N", "N", "N", "N", "N", "Ga", "Ga", "Ga", "Ga", "Ga", "N", "N", "N", "N", "N", "Ga", "Ga", "Ga", "Ga", "Ga", "Ga", "N", "Ga", "N", "N", "N", "Ga", "N", "Ga", "Ga", "Zr", "N", "N", "N", "Zr", "N", "Zr", "Zr", "Ge", "Ge", "Ge", "Ge", "Ge", "Ge", "Zr", "Zr", "Zr", "Ge", "Ge", "Ge", "Ge", "Ge", "Ge", "Zr", "Zr", "Zr", "Ge", "Ge", "Ge", "Ge", "Ge", "Ge", "Zr", "Zr", "Zr", "Ge", "Ge", "Ge", "Ge", "Ge", "Ge"], "cartesian_positions_angstrom": [[-1.33, 1.454, -16.029], [-6.638, 1.362, -16.026], [-3.983, 4.166, -16.026], [-3.984, 1.404, -15.355], [-1.263, 4.213, -15.148], [-6.708, -1.398, -15.142], [-2.621, 2.744, -13.618], [-5.348, 0.054, -13.615], [-2.714, -0.002, -12.903], [-5.255, 2.782, -12.901], [-7.973, 0.057, -12.697], [-0.002, 0.062, -12.411], [-3.153, -0.016, -10.81], [-4.813, 2.755, -10.811], [-1.471, 2.758, -10.721], [-6.497, 0.004, -10.721], [-7.97, -2.755, -10.434], [-3.126, 1.877, -10.19], [-4.842, -0.88, -10.185], [-6.374, 1.793, -10.012], [-1.592, 4.549, -10.011], [-7.968, -0.923, -9.88], [-3.182, 1.846, -8.185], [-4.787, -0.914, -8.182], [-6.354, 1.832, -8.061], [-1.613, 4.592, -8.06], [0.002, 1.843, -7.965], [-4.761, 2.775, -7.502], [-3.207, 0.014, -7.502], [-7.97, 2.738, -7.438], [-6.349, -0.005, -7.436], [-1.62, 2.755, -7.436], [-6.364, -0.002, -5.487], [-3.195, 0.008, -5.53], [-4.774, 2.77, -5.531], [0.001, -0.012, -5.487], [-1.606, 2.758, -5.487], [0.001, 1.838, -4.875], [-4.773, -0.922, -4.87], [-6.366, 1.843, -4.874], [-1.603, 4.604, -4.874], [-3.196, 1.839, -4.87], [0.0, 1.841, -2.917], [-4.783, -0.92, -2.917], [-6.377, 1.841, -2.917], [-1.594, 4.602, -2.917], [-3.188, 1.841, -2.917], [-6.377, 0.0, -2.277], [-3.188, 0.0, -2.277], [-4.783, 2.761, -2.277], [0.0, 0.0, -2.277], [-1.594, 2.761, -2.277], [-6.377, 0.0, -0.32], [-3.188, 0.0, -0.32], [-4.783, 2.761, -0.32], [0.0, 0.0, -0.32], [-1.594, 2.761, -0.32], [0.0, 1.841, 0.32], [-4.783, -0.92, 0.32], [-6.377, 1.841, 0.32], [-1.594, 4.602, 0.32], [-3.188, 1.841, 0.32], [0.0, 1.841, 2.277], [-4.783, -0.92, 2.277], [-6.377, 1.841, 2.277], [-1.594, 4.602, 2.277], [-3.188, 1.841, 2.277], [-6.377, 0.0, 2.917], [-3.188, 0.0, 2.917], [-4.783, 2.761, 2.917], [0.0, 0.0, 2.917], [-1.594, 2.761, 2.917], [-6.378, -0.016, 4.881], [-3.206, -0.016, 4.886], [-4.791, 2.753, 4.876], [-0.018, 0.006, 4.858], [-1.6, 2.767, 4.856], [-0.022, 1.842, 5.508], [-4.795, -0.946, 5.553], [-6.403, 1.839, 5.478], [-1.596, 4.598, 5.514], [-3.182, 1.84, 5.486], [-4.811, 2.486, 8.15], [-1.586, 4.605, 7.463], [-1.607, 2.796, 8.189], [-4.806, -0.965, 7.561], [-3.146, 1.834, 7.425], [-6.461, 1.833, 7.41], [-3.147, 0.028, 8.045], [-0.052, 1.859, 7.452], [-7.996, 2.806, 8.16], [-6.463, 0.029, 8.048], [-4.753, 4.205, 10.076], [-3.374, 0.099, 9.995], [-6.274, 0.09, 9.984], [-0.191, 5.912, 10.04], [0.166, 2.082, 11.148], [-1.446, 3.142, 10.118], [-1.689, 5.033, 11.085], [-5.041, 1.299, 11.369], [-2.561, 2.304, 11.589], [-5.208, 4.214, 12.709], [-7.534, 1.762, 12.724], [-3.61, 0.296, 13.796], [-1.167, 2.858, 13.765], [-6.351, 2.911, 14.545], [-6.371, 0.145, 14.929], [-3.7, 2.941, 14.938], [-1.076, 5.676, 14.913], [-5.034, 1.531, 17.1], [-2.401, 4.322, 17.071], [-7.728, -1.198, 17.098], [-7.735, 1.565, 17.082], [-5.039, 4.316, 17.098], [-2.396, 1.558, 17.083], [-6.392, 2.928, 19.275], [-3.729, 0.173, 19.294], [-1.076, 2.93, 19.288], [-6.391, 0.167, 20.013], [-3.737, 2.929, 20.004], [-1.074, 5.692, 20.014], [-5.067, 1.554, 21.77], [-2.41, 4.309, 21.767], [-7.722, -1.213, 21.774], [-5.07, 4.316, 22.508], [-2.41, 1.546, 22.513], [-7.723, 1.544, 22.505], [-3.748, 0.172, 24.68], [-1.074, 2.924, 24.679], [-6.398, 2.929, 24.69], [-6.397, 0.169, 24.7], [-3.743, 2.938, 24.7], [-1.081, 5.678, 24.699]]}}], "notes_on_the_results": {"notes": ["in cell 1 the two interfaces together hold much more N than the semiconductor's formula gives, as the search could add and remove atoms; a real contact with less N to draw on could have another barrier", "the search could add or remove atoms at the chemical potentials given, as if from a reservoir, and the interface energy includes what that gained; had the two crystals been their only source, with pure elements left over, the same cells would give 2.06 J/m², or less if those elements reacted in turn"]}, "run_times": ["structure search with the learned potential PET-MAD (133 atoms): 809 s on 16 vCPUs (AMD EPYC).", "r²SCAN relaxation in our DFT code (133 atoms): 330 s on 16 vCPUs (AMD EPYC).", "r²SCAN single point in our DFT code (133 atoms): 1,129 s on 16 vCPUs (AMD EPYC)."]}